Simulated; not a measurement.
{"formula": "SrGeTeO6", "space_group": "P312", "property": "point defect", "of": {"defect": "Al on Ge's site"}, "method": {"name": "r²SCAN supercell at one k-point, searched from several starting structures in PBEsol, relaxed in VASP, given its energies by single points in our DFT code, corrected for its size, and set against HSE06's band edges", "program": "VASP 6.6.1 for the supercells' structures, with our DFT code for their energies, our DFT code for the band edges and the permittivity, and pydefect 0.10.1 for the correction", "known_error": "Twenty-four acceptors' levels were 0.26 eV from measured ones on average, and mostly too deep, and localised holes were up to 0.8 eV too deep; formation energies were 0.5 eV off for Schottky and Frenkel pairs, nearly all in halides, and a like calculation of neutral oxygen vacancies was 0.8 eV off. All those tests but the oxygen vacancies' had VASP's energies for the supercells, and not our DFT code's. The cells weren't relaxed again in our DFT code, which would usually change the energies only slightly. A capture's relaxation and emission peak are more sensitive to that."}, "notes": ["Charges from +3 to −1 were calculated, in a supercell of 72 atoms whose images lie 10.2 Å apart. There, at one mean-value k-point, away from Γ, VASP relaxed 16 defect structures with PBEsol, and then, with r²SCAN, the best at each charge that the defect held. A relaxation stops, often at its first step in the second functional, once it is predicted to gain under 4 meV more in the first or 8 meV in the second, and that gain is counted. One that runs out of steps may have up to 50 meV left. The size correction (after Kumagai and Oba) uses a static permittivity of 6.9 to 10.1 by axis.", "The remaining notes are on the crystal's structure and ground state.", "The gap in r²SCAN is typically 20 to 30% too narrow, by our tests."], "caution": "Some of these results are doubtful; see the notes after them.", "values": {"host_band_gap_eV": 5.13, "stable_charges": [0, -1], "further_charges_may_be_stable": true, "transition_levels": [{"charges": "0/-1", "above_valence_band_eV": 1.88, "below_conduction_band_eV": 3.25, "kind": "hole localised at the defect"}], "formation_energy_with_fermi_level_at_valence_band_top_eV": {"0": 1.24, "-1": 3.12}, "formation_energy_with_fermi_level_in_mid_gap_eV": 0.55, "growth_for_these_energies": {"favours_the_defect": "most", "chemical_potentials_from_elements_at_0_K_eV": {"Al": -6.63, "Ge": -3.78}, "in_equilibrium_with": ["O₂ gas at 1000 K and 1 bar", "solid SrTeO₄ from the Materials Project", "solid SrAl₁₂O₁₉ from the Materials Project", "solid Al₂TeO₆ (structure by analogy)"]}, "unpaired_electrons": {"0": 1, "-1": 0}, "capture_of_a_carrier": {"charge_before": 0, "captures": "electron", "zero_phonon_line_eV": 3.25, "relaxation_energy_eV": 1.67, "mean_phonon_energy_meV": 67, "huang_rhys_factor": 24.9, "classical_barrier_to_nonradiative_capture_eV": 0.38, "emission_peak_if_radiative_eV": 1.58, "emission_width_at_300_K_eV": 0.85}}, "structure": {"cell": {"a": 5.079, "c": 5.442}, "sites": [["Sr", "1a", 0, 0, 0], ["Ge", "1d", "1/3", "2/3", 0.5], ["Te", "1f", "2/3", "1/3", 0.5], ["O", "6l", 0.004, 0.3823, 0.6977]], "relaxed_in": "r²SCAN", "starting_structure": "a measured one from the Crystallography Open Database"}, "ground_state": {"method": "r²SCAN", "program": "our DFT code", "energy_above_hull_meV_per_atom": 0, "magnetic_order": "none"}, "notes_on_the_results": {"notes": ["Aligned by the mean electrostatic potential, HSE06's valence-band top lies 0.84 eV below r²SCAN's, and its conduction-band bottom 0.33 eV above r²SCAN's, whose gap is 3.96 eV with the supercell's settings. These values leave out spin–orbit coupling, which hardly changes the ground state's gap. Unless it is said below, a deep level stays put while those edges move, so its depth changes by that edge's shift.", "The formation energies and levels are from single points in our DFT code with r²SCAN, at the same k-point, on the structures that VASP relaxed: the perfect cell's and the defect's at charges of +2, +1, 0 and −1, and also as the trapped hole distorts it. The elements' energies are our DFT code's too, as the chemical potentials are. The structures, the spins, the orbitals that decide which states count and the relaxation that follows a capture are VASP's. So are r²SCAN's own gap and band edges above, and the energy by which the perfect crystal traps a carrier, which therefore compares only roughly with the energies here.", "At the level (0/−1) the hole is localised on a pair of O that were 2.47 Å apart. Its energy is taken from the orbital that it empties, in the distorted cell with that orbital filled, since r²SCAN would spread it out, and moves with the valence-band top from r²SCAN to HSE06. It isn't known whether the defect can turn positive, since no starting structure put a second hole into the first one's distortion.", "At a charge of −1, it has 6 O at 1.91 Å, where Ge had 6 O at 1.90 Å. At a charge of 0 the defect has the localised hole. It is shared by two O, which close from 2.47 to 2.20 Å and hold 46% of its orbital each.", "At a charge of 0 the defect can capture an electron from the conduction-band bottom, which frees 3.25 eV. The atoms then move, by 2.6 amu^½ Å in mass-weighted distance, and give 1.67 eV to phonons, so the emission peaks at 1.58 eV. Of that relaxation, 0.39 eV is the correction for the cell's size, mostly for the ions' polarisation beyond it. The motion and its forces are only those within the cell. By the forces that set off that motion, the phonons' mean energy is 67 meV, and so the Huang–Rhys factor is 25. That makes the band 0.79 eV wide at half its height in the cold, and 0.85 eV at 300 K. The two states' parabolas cross 0.38 eV up, which is the classical barrier to capture without light. Any error in HSE06's gap passes into these energies. Stiff modes rule the phonons' mean energy, so the Huang–Rhys factor is a lower bound. The electron is taken from its band's edge, though by this method it first traps itself in this crystal, by 0.45 eV, which would lower the zero-phonon line by as much. In our tests in GaN, this method's emission peaks were 0.15 to 0.9 eV too low.", "At a charge of +1, r²SCAN's own state would be stable. It is left out, since this method can't put a further hole's energy on the same footing as the trapped first one's, so the defect may well turn positive.", "These further numbers aren't settled. A state at a charge of +1 isn't counted, since this method can't put a further, loosely held hole on the same footing as the trapped first one. If it is counted, then by r²SCAN's own states, at +2, +1, 0 and −1, without the trapped one, (+1/0) lies 0.81 eV above the valence-band top.", "By this method a hole also traps itself in the perfect crystal, by 0.89 eV, so no more than the rest of its depth binds it to the defect.", "O₂ is taken as no richer than at 1000 K and 1 bar, and all else is at 0 K. With the Fermi level less than 2.01 eV below the conduction-band bottom its energy is below zero, so it would form until it had pushed the Fermi level back.", "Only the nearest neighbours are listed, so longer bonds may be left out. HSE06 often makes so wide a gap too narrow, by a few tenths of an eV or, in the widest, by over 2 eV, so levels may lie further from one edge or both than is given, and one just inside the true gap may be missed. The edges' error also passes into the formation energies of charged states, and of those with a shallow or localised carrier."]}, "run_times": {"this_property": ["Our DFT code, r²SCAN single point, 7 runs: from 11 s (9 atoms, 81 k-points) to 1.7 min (72 atoms, 1 k-point, spin-polarised, charged cell) on 4 vCPUs, summing to 5.7 min.", "Our DFT code, HSE06 single point with band energies (9 atoms, 4×4×4 k-mesh, bands at 1 k-point): 19 s on 16 vCPUs (AMD EPYC).", "Our DFT code, r²SCAN single point with band energies, 2 runs (9 atoms, 6×6×6 k-mesh): 9 s (bands at 18 k-points) and 11 s (bands at 4 k-points) on 4 vCPUs.", "Our DFT code, r²SCAN DFPT Γ-point phonons, permittivity and Born charges with their ground state (9 atoms, 81 k-points, further k-points of its own for the field's response): 14 s on 16 vCPUs (AMD EPYC).", "pydefect, finite-size charge corrections, 25 runs: 1 to 4 s each on 4 vCPUs (AMD EPYC), summing to 58 s.", "Its runs, timed or not, include those on the perfect crystal, and any on an element, but not those behind its hull of competing phases."]}}